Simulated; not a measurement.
{"formula": "K6Be8O11", "space_group": "P-1", "property": "relaxed structure and formation energy", "method": {"name": "r²SCAN", "program": "dft", "known_error": "On oxides and halides in our tests, it missed measured formation enthalpies by 0.07 eV per atom and volumes by 1% on average. Its competing phases and elements may have used any of our builds. Put on one zero, their energies agreed within 0.13 meV per atom in nine of ten, but about one magnetic run in fifty ended in another state."}, "notes": ["A learned potential took the relaxation's first steps, and DFT finished it. No distortion of lower symmetry was looked for, except any that an order of spins or orbitals brings, so the crystal may be unstable against one.", "The hull is built from a list of measured and predicted phases of these elements, in the same method. Most of those were relaxed by a learned potential and then loosely by DFT, which in a few left the potential's cell as it was.", "A label such as K1 counts that element's sites, in the structure's order.", "The formation energy is relative to bcc K, hcp Be and O₂ molecules.", "Our list of phases has no other structure of this formula, so none was compared.", "The gap in r²SCAN is typically 20 to 30% too narrow, by our tests."], "structure": {"cell": {"a": 5.843, "b": 6.589, "c": 8.762, "alpha": 101.15, "beta": 99.28, "gamma": 103.47}, "sites": [["K", "2i", 0.0373, 0.2564, 0.559], ["K", "2i", 0.2172, 0.386, 0.9878], ["K", "2i", 0.2496, 0.7979, 0.8076], ["Be", "2i", 0.1882, 0.9959, 0.1456], ["Be", "2i", 0.4464, 0.4389, 0.3688], ["Be", "2i", 0.4722, 0.7578, 0.2577], ["Be", "2i", 0.4787, 0.1409, 0.4494], ["O", "1a", 0, 0, 0], ["O", "2i", 0.2786, 0.1768, 0.3038], ["O", "2i", 0.2844, 0.7952, 0.1281], ["O", "2i", 0.3505, 0.6097, 0.4915], ["O", "2i", 0.3848, 0.0467, 0.5995], ["O", "2i", 0.4511, 0.4541, 0.7631]], "relaxed_in": "r²SCAN", "before_relaxation": {"source": "a guess, made by putting other elements into another crystal's structure, and relaxing or resizing it with learned potentials", "space_group": "P-1", "cell": {"a": 5.846, "b": 6.593, "c": 8.748, "alpha": 101.03, "beta": 99.22, "gamma": 103.42}, "sites": [["K", "2i", 0.037, 0.2555, 0.5582], ["K", "2i", 0.2164, 0.388, 0.9892], ["K", "2i", 0.2474, 0.7995, 0.8071], ["Be", "2i", 0.1897, 0.9963, 0.1446], ["Be", "2i", 0.4471, 0.4399, 0.3684], ["Be", "2i", 0.4743, 0.7598, 0.2565], ["Be", "2i", 0.4797, 0.1418, 0.4495], ["O", "1a", 0, 0, 0], ["O", "2i", 0.2806, 0.1774, 0.3028], ["O", "2i", 0.2879, 0.7971, 0.1264], ["O", "2i", 0.3496, 0.6087, 0.4914], ["O", "2i", 0.3847, 0.0463, 0.5998], ["O", "2i", 0.4485, 0.4519, 0.7631]]}}, "values": {"formation_energy_eV_per_atom": -2.419, "energy_above_hull_meV_per_atom": 1, "cohesive_energy_eV_per_atom": 5.09, "band_gap_eV": 4.15, "gap_is_direct": false, "least_direct_gap_eV": 4.18, "density_g_per_cm3": 2.55, "volume_Å3_per_atom": 12.57, "magnetic_order": "none", "dimensions_of_bonding": 3, "is_polar": false, "nearest_neighbours_Å": {"Be–O": 1.54, "K–O": 2.53}, "neighbours": {"K1": "6 O at 2.62 to 2.86 Å [3 more O at 3.55 to 3.60 Å]", "K2": "5 O at 2.53 to 2.83 Å [1 more O at 3.33 Å]", "K3": "8 O at 2.75 to 3.23 Å and 6 Be at 2.99 to 3.21 Å", "Be1 and Be3": "3 O at 1.54 to 1.57 Å [BeO₃ trigonal plane]", "Be2 and Be4": "4 O at 1.59 to 1.71 Å [BeO₄, with angles of 95 to 120°]", "O1": "2 Be at 1.55 Å (180° apart) and 4 K (2 at 2.60 and 2 at 2.75 Å)", "O2 and O4": "3 Be at 1.57 to 1.71 Å and 3 K at 2.62 to 3.14 Å", "O3": "2 Be at 1.54 Å (124° apart) and 4 K (3 at 2.65 to 2.83 and 1 at 3.23 Å)", "O5": "3 Be (1 at 1.57, 1 at 1.65 and 1 at 1.67 Å) and 3 K (1 at 2.72, 1 at 2.74 and 1 at 2.77 Å)", "O6": "2 Be at 1.55 and 1.59 Å (103° apart) and 4 K at 2.53 to 2.78 Å"}, "shortest_distances_of_other_pairs_Å": {"Be–Be": 2.22, "K–Be": 2.92, "K–K": 3.24}, "lowest_mixture_of_other_formulas": [{"formula": "K4Be3O5", "space_group": "C2/c", "share_of_atoms": 0.72, "formation_energy_eV_per_atom": -2.203, "structure_is_from": "the Materials Project"}, {"formula": "BeO", "space_group": "P6_3mc", "share_of_atoms": 0.28, "formation_energy_eV_per_atom": -2.978, "structure_is_from": "the Materials Project"}], "energy_above_that_mixture_meV_per_atom": 1}, "notes_on_the_results": {"notes": ["Through their 3 O, Be1 and Be3 each share corners with 4 Be (Be–O–Be 99 to 180°). Through its 4 O, Be2 shares edges with 2 Be, and corners with 3 Be (Be–O–Be 103 to 139°). Through its 4 O, Be4 shares edges with 2 Be, and corners with 4 Be (Be–O–Be 99 to 117°). That count leaves out K.", "The relaxed crystal is itself among the listed phases, one built by analogy with a form of Na₆Be₈O₁₁.", "No moments survive from a start with parallel spins.", "The band gap is indirect, from the zone-boundary point k = (0.5, 0, −0.5) to Γ. The least direct gap lies at Γ. Here k is in the reciprocal axes of the conventional cell."]}, "run_times": {"relaxation_and_ground_state": ["The learned potential PET-MAD, first guess at the structure, which DFT may not use (25 atoms): 13 s on 4 vCPUs (Intel Xeon).", "r²SCAN single point, 2 runs (25 atoms): 8 s (30 k-points, spin-polarised) and 12 s (140 k-points) on 16 vCPUs (AMD EPYC).", "r²SCAN relaxation (25 atoms, 30 k-points, 5 steps): 12 s on 16 vCPUs (Intel Xeon).", "r²SCAN single point with band energies, 2 runs (25 atoms, 30 k-points): 6 s (bands at 29 k-points) and 11 s (bands at 129 k-points) on 16 vCPUs (AMD EPYC).", "Together these used 14 vCPU-minutes."]}}